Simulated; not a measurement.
{"material": "amorphous SiO₂/largely crystalline HfO₂ with an oxide layer of 75% Ce and 25% Sc", "family": "dipole layers between amorphous silica and largely crystalline hafnia", "design": {"dopant": "Ce", "codopant": "Sc", "share": 25}, "added_cations_1e14_per_cm2": {"Ce": 5.44, "Sc": 1.81}, "method": "Learned potentials made this structure. NEP89 quenched the two films, and PET-MAD relaxed them, and then, with every mass set to 25 u, melted the middle of the stack at 5000 K, held it at 3200 K for 4.5 ps, cooled it to 1400 K in 9 ps and then to 100 K, and relaxed it. r²SCAN at 500 eV (PAW, Γ point, dipole correction) then relaxed it for up to 12 steps, towards 0.12 eV/Å. Atoms tagged 0 stayed where the potentials put them, and those tagged 2 moved as one body. The undoped stacks' and crystalline oxides' values were calculated beforehand in the DFT code, with the same PAW files. A threshold shift is the vacuum step of a blank, which is the same stack with a layer of HfO₂, less this stack's.", "check_against_measurements": "This method missed its check: for six elements, differences between mean shifts were 0.32 V off, where 0.25 was allowed and predicting no change gives 0.44. That supports a large change's direction, and not its size. The other quantities are unchecked. No measured shift was compared for Ce. Measured with Sc alone, in other stacks: −0.05 V for a whole film of its oxide, with fixed charge taken out (Adachi et al., ECS Transactions 11(4), 157, 2007).", "limits": "There is no silicon channel, gate metal or fixed charge, and the layer was put at the interface by hand. The potentials have no explicit long-range electrostatics. PET-MAD's energies favour large dipoles more than r²SCAN's do, so it probably exaggerates differences between layers. The slab's free faces can set its gap. The melt's height is fixed by an assumed volume for each oxide, which the added thickness mostly repeats.", "note": "This is one small glass. Its step scatters from glass to glass by 0.6 to 1.2 V, depending on the layer, so only the mean of many is a prediction. A state's shares are as the DFT code divides it among the atoms, and another division would give other shares.", "zero_of_the_shifts": "The blank only adds HfO₂ to HfO₂, which should shift nothing, yet its vacuum step lies 0.26 ± 0.05 V from that of the stack with no layer, for an unknown cause. So the zero of these shifts is unsure by about that much, and those from the blank were mostly more negative than the measured ones.", "threshold_shift_of_all_cells_V": {"mean": -0.376, "standard_error": 0.057, "cells": 125, "mean_from_the_stack_with_no_layer": -0.111}, "r2SCAN": {"vacuum_step_hafnia_less_silica_eV": -0.61, "slab_gap_eV": 0.859, "highest_filled_state_shares": {"Si": 0.0, "O": 0.94, "Hf": 0.05, "Ce": 0.0, "Sc": 0.0}, "lowest_empty_state_shares": {"Si": 0.0, "O": 0.03, "Hf": 0.0, "Ce": 0.97, "Sc": 0.0}, "threshold_shift_V": -0.763, "largest_force_left_eV_per_angstrom": 1.22, "dopants": {"Ce": {"effective_coordination_number": 4.27, "oxygen_bond_angstrom": 2.172, "share_of_its_oxygens_on_Si": 0.44, "share_of_its_oxygens_on_Hf": 0.56}, "Sc": {"effective_coordination_number": 5.26, "oxygen_bond_angstrom": 2.079, "share_of_its_oxygens_on_Si": 0.18, "share_of_its_oxygens_on_Hf": 0.82}}, "Si_O_Si_bridges": 42, "oxygens_on_one_Si": 12, "O_O_bonds": 0}, "structure_from_the_learned_potentials": {"cell_angstrom": [10.5, 10.5, 29.0], "elements": "Si Si Si O Si O Si O O O O Si Si Si Si O O Si O Si Si O O Si O Si O O Si O O Si O Si O Si Si O Si Si Si O O O O O O O O Si O O O O Si O O O O O O O O O O O O O O O O O O Hf Hf O O O O O O O O O Hf O O O O O O O O Hf O O O Hf O Hf O O Hf O Hf Hf Hf O O O Hf O O Hf Hf O O Hf O O Hf Hf O O O Hf Hf O O Hf Hf O Hf O O O O Hf Hf O O Hf O O O O O Ce O O Ce O O Ce O O Sc O O O Ce O O Ce Sc O Ce", "tags": "10111100011101110101110110100110100001000111000001010100100100000101011121111211211122212221211122121122112222222211222211212111121121211212122111111111111111111111111", "positions_angstrom": [[4.218, 4.432, 14.666], [4.583, 10.281, 6.212], [5.781, 5.202, 12.18], [3.439, 2.981, 14.309], [0.128, 9.704, 14.037], [8.359, 3.778, 10.146], [7.96, 3.932, 8.598], [3.571, 0.845, 5.454], [2.392, 4.998, 7.716], [5.584, 7.883, 15.987], [6.018, 6.894, 9.735], [9.704, 7.45, 12.342], [2.43, 1.911, 5.971], [2.899, 2.884, 12.727], [5.154, 2.733, 10.659], [2.789, 0.5, 9.739], [4.439, 0.126, 7.815], [0.051, 1.507, 12.466], [9.932, 1.533, 7.471], [8.186, 2.319, 10.842], [1.659, 10.144, 10.543], [4.91, 6.578, 12.16], [4.771, 2.489, 8.993], [2.959, 9.541, 13.363], [5.306, 4.314, 10.877], [3.667, 1.329, 8.617], [3.029, 6.688, 9.898], [2.744, 3.464, 5.543], [8.448, 7.494, 6.769], [10.057, 9.106, 15.384], [5.378, 4.391, 13.548], [3.612, 7.319, 6.5], [0.575, 0.603, 11.237], [7.721, 10.218, 6.031], [0.664, 5.128, 5.851], [2.115, 6.365, 8.548], [6.062, 6.389, 8.238], [6.601, 2.075, 11.092], [2.249, 4.91, 6.092], [8.604, 1.15, 8.324], [9.87, 1.815, 5.867], [10.038, 4.77, 15.63], [0.836, 9.041, 9.666], [9.36, 7.67, 10.754], [9.361, 3.34, 5.53], [0.924, 1.578, 5.402], [7.606, 2.42, 8.139], [9.434, 7.773, 8.047], [8.337, 8.736, 5.729], [10.277, 7.77, 9.419], [4.711, 6.505, 7.378], [3.968, 2.177, 11.685], [7.852, 10.403, 7.643], [0.138, 8.722, 12.75], [9.651, 4.77, 6.273], [9.295, 4.494, 7.846], [0.64, 6.409, 9.221], [6.132, 10.405, 5.686], [3.072, 6.178, 5.443], [2.629, 9.409, 11.703], [4.128, 8.732, 5.913], [7.008, 7.414, 7.463], [8.808, 6.131, 5.939], [6.715, 4.896, 8.228], [2.352, 7.602, 7.509], [0.154, 6.112, 12.493], [8.712, 0.802, 5.288], [4.677, 4.943, 16.122], [2.51, 1.845, 7.598], [8.783, 1.087, 9.93], [7.384, 9.772, 14.887], [9.266, 2.458, 12.084], [8.519, 1.721, 23.639], [3.071, 7.058, 19.617], [8.355, 10.337, 19.54], [5.638, 1.601, 16.308], [4.437, 8.7, 20.035], [8.489, 3.472, 21.685], [9.078, 2.503, 17.566], [7.548, 5.622, 15.285], [0.835, 8.707, 23.713], [6.758, 3.652, 18.13], [4.244, 5.198, 20.012], [9.398, 5.203, 20.197], [4.644, 5.21, 22.169], [8.523, 8.714, 23.649], [8.486, 10.461, 21.693], [7.392, 5.171, 12.261], [5.764, 3.463, 21.873], [3.274, 1.714, 23.651], [8.492, 6.972, 21.683], [4.401, 0.043, 18.007], [0.519, 6.966, 21.883], [8.496, 3.411, 19.498], [4.165, 10.45, 13.846], [7.883, 7.946, 17.304], [3.275, 8.705, 23.639], [7.233, 6.963, 23.265], [6.978, 0.011, 17.927], [9.899, 5.218, 22.17], [4.204, 6.991, 17.932], [1.784, 6.686, 16.537], [7.228, 3.467, 23.265], [3.24, 6.943, 21.691], [3.654, 7.162, 15.788], [3.194, 10.46, 19.604], [9.899, 8.713, 22.182], [3.234, 10.466, 21.694], [3.235, 3.454, 21.685], [3.273, 5.201, 23.645], [9.9, 1.715, 22.177], [0.833, 1.716, 23.707], [0.83, 5.215, 23.703], [7.231, 10.465, 23.273], [6.026, 8.278, 18.131], [4.113, 3.238, 18.216], [0.512, 3.465, 21.887], [1.984, 10.461, 23.282], [6.084, 8.711, 23.697], [0.513, 10.462, 21.899], [2.719, 3.61, 19.529], [0.489, 5.379, 17.407], [6.078, 5.214, 23.694], [9.792, 1.837, 20.005], [8.52, 5.222, 23.636], [8.614, 7.031, 19.353], [0.409, 1.645, 18.23], [2.975, 9.008, 16.215], [1.735, 0.6, 17.108], [1.983, 6.957, 23.276], [8.055, 4.112, 16.507], [1.837, 5.508, 19.197], [4.643, 1.715, 22.175], [9.653, 8.742, 20.089], [6.081, 1.72, 23.698], [4.532, 1.518, 20.105], [7.212, 8.692, 19.734], [4.651, 8.709, 22.172], [5.717, 1.718, 18.444], [5.759, 10.464, 21.888], [10.304, 7.17, 18.116], [1.983, 3.461, 23.274], [5.765, 6.959, 21.874], [8.162, 2.858, 14.945], [3.09, 7.987, 13.767], [1.174, 3.504, 17.981], [9.738, 10.439, 17.953], [2.476, 6.346, 12.244], [9.886, 0.614, 13.659], [1.384, 2.297, 12.912], [0.867, 8.836, 17.232], [6.611, 6.397, 18.828], [1.947, 1.628, 19.635], [3.737, 0.623, 15.933], [8.977, 5.059, 17.984], [7.27, 1.734, 19.774], [5.208, 5.07, 18.18], [5.743, 9.872, 10.636], [3.153, 5.625, 14.33], [2.649, 4.321, 12.043], [7.979, 0.752, 15.94], [1.672, 10.218, 14.099], [2.012, 8.786, 19.168], [4.76, 8.356, 10.541], [7.523, 7.746, 15.363], [8.572, 7.275, 13.46], [8.915, 4.856, 13.696]]}, "structure_after_r2SCAN": {"cell_angstrom": [10.5, 10.5, 29.0], "elements": "Si Si Si O Si O Si O O O O Si Si Si Si O O Si O Si Si O O Si O Si O O Si O O Si O Si O Si Si O Si Si Si O O O O O O O O Si O O O O Si O O O O O O O O O O O O O O O O O O Hf Hf O O O O O O O O O Hf O O O O O O O O Hf O O O Hf O Hf O O Hf O Hf Hf Hf O O O Hf O O Hf Hf O O Hf O O Hf Hf O O O Hf Hf O O Hf Hf O Hf O O O O Hf Hf O O Hf O O O O O Ce O O Ce O O Ce O O Sc O O O Ce O O Ce Sc O Ce", "tags": "10111100011101110101110110100110100001000111000001010100100100000101011121111211211122212221211122121122112222222211222211212111121121211212122111111111111111111111111", "positions_angstrom": [[4.231, 4.256, 14.529], [4.583, 10.281, 6.212], [5.856, 5.07, 12.163], [3.435, 2.828, 14.197], [0.198, 9.615, 13.926], [8.404, 3.752, 10.129], [7.96, 3.932, 8.598], [3.571, 0.845, 5.454], [2.392, 4.998, 7.716], [5.51, 7.755, 15.803], [5.932, 6.943, 9.729], [9.742, 7.354, 12.265], [2.43, 1.911, 5.971], [2.891, 2.763, 12.627], [5.168, 2.696, 10.629], [2.778, 0.542, 9.731], [4.439, 0.126, 7.815], [0.07, 1.401, 12.366], [9.932, 1.533, 7.471], [8.203, 2.302, 10.819], [1.717, 10.063, 10.447], [5.064, 6.484, 12.274], [4.771, 2.489, 8.993], [2.958, 9.334, 13.19], [5.279, 4.284, 10.846], [3.667, 1.329, 8.617], [3.009, 6.554, 9.92], [2.744, 3.464, 5.543], [8.448, 7.494, 6.769], [10.112, 9.063, 15.278], [5.436, 4.177, 13.462], [3.612, 7.319, 6.5], [0.596, 0.468, 11.171], [7.721, 10.218, 6.031], [0.664, 5.128, 5.851], [2.115, 6.365, 8.548], [6.062, 6.389, 8.238], [6.625, 2.084, 11.1], [2.249, 4.91, 6.092], [8.604, 1.15, 8.324], [9.87, 1.815, 5.867], [10.078, 4.518, 15.428], [0.869, 8.996, 9.563], [9.346, 7.662, 10.706], [9.361, 3.34, 5.53], [0.924, 1.578, 5.402], [7.606, 2.42, 8.139], [9.434, 7.773, 8.047], [8.337, 8.736, 5.729], [10.288, 7.757, 9.387], [4.711, 6.505, 7.378], [4.011, 2.069, 11.64], [7.852, 10.403, 7.643], [0.212, 8.595, 12.678], [9.651, 4.77, 6.273], [9.295, 4.494, 7.846], [0.636, 6.387, 9.218], [6.132, 10.405, 5.686], [3.072, 6.178, 5.443], [2.697, 9.259, 11.539], [4.128, 8.732, 5.913], [7.008, 7.414, 7.463], [8.808, 6.131, 5.939], [6.715, 4.896, 8.228], [2.352, 7.602, 7.509], [0.177, 6.01, 12.355], [8.712, 0.802, 5.288], [4.676, 4.797, 15.97], [2.51, 1.845, 7.598], [8.793, 1.063, 9.923], [7.367, 9.563, 14.631], [9.316, 2.404, 12.034], [8.481, 1.546, 23.425], [3.045, 6.869, 19.436], [8.338, 10.173, 19.342], [5.601, 1.363, 16.096], [4.401, 8.506, 19.814], [8.45, 3.297, 21.47], [9.1, 2.331, 17.381], [7.598, 5.422, 15.114], [0.796, 8.532, 23.498], [6.742, 3.462, 17.914], [4.224, 5.024, 19.804], [9.347, 5.034, 19.975], [4.605, 5.034, 21.955], [8.484, 8.539, 23.434], [8.448, 10.286, 21.478], [7.456, 5.05, 12.161], [5.725, 3.288, 21.658], [3.235, 1.539, 23.437], [8.454, 6.796, 21.469], [4.506, -0.285, 17.835], [0.48, 6.791, 21.669], [8.466, 3.237, 19.3], [4.289, 10.095, 13.6], [7.848, 7.839, 17.101], [3.236, 8.53, 23.425], [7.194, 6.788, 23.051], [7.021, -0.11, 17.704], [9.861, 5.043, 21.956], [4.163, 6.812, 17.734], [1.74, 6.48, 16.365], [7.189, 3.292, 23.051], [3.202, 6.768, 21.477], [3.594, 6.95, 15.623], [3.131, 10.3, 19.357], [9.861, 8.538, 21.968], [3.195, 10.291, 21.48], [3.196, 3.279, 21.471], [3.234, 5.026, 23.431], [9.861, 1.54, 21.963], [0.794, 1.54, 23.493], [0.791, 5.04, 23.489], [7.192, 10.29, 23.059], [5.948, 8.161, 17.978], [4.124, 3.05, 18.023], [0.473, 3.29, 21.672], [1.946, 10.286, 23.068], [6.045, 8.536, 23.482], [0.474, 10.287, 21.685], [2.727, 3.428, 19.344], [0.487, 5.169, 17.261], [6.04, 5.039, 23.48], [9.754, 1.658, 19.803], [8.481, 5.047, 23.422], [8.559, 6.858, 19.166], [0.43, 1.478, 18.117], [2.923, 8.811, 16.01], [1.896, 0.301, 17.287], [1.944, 6.782, 23.062], [8.042, 3.872, 16.32], [1.807, 5.303, 19.012], [4.604, 1.54, 21.96], [9.617, 8.583, 19.843], [6.042, 1.545, 23.484], [4.496, 1.312, 19.866], [7.157, 8.559, 19.534], [4.612, 8.534, 21.958], [5.711, 1.539, 18.258], [5.72, 10.289, 21.674], [10.282, 6.942, 17.971], [1.945, 3.286, 23.059], [5.726, 6.784, 21.66], [8.142, 2.574, 14.808], [2.98, 7.778, 13.602], [1.221, 3.289, 17.745], [9.744, 10.302, 17.748], [2.53, 6.2, 12.015], [9.91, 0.493, 13.546], [1.393, 2.169, 12.849], [0.791, 8.651, 17.175], [6.589, 6.248, 18.614], [1.904, 1.504, 19.571], [3.831, 0.285, 15.782], [8.968, 4.872, 17.751], [7.23, 1.575, 19.586], [5.203, 4.912, 18.001], [6.045, 9.99, 10.247], [3.183, 5.44, 14.136], [2.594, 4.157, 11.882], [8.034, 0.504, 15.738], [1.751, 10.135, 13.953], [1.97, 8.573, 19.046], [5.473, 8.49, 11.12], [7.434, 7.553, 15.211], [8.576, 7.179, 13.337], [9.02, 4.726, 13.569]]}, "run_times": ["melt and quench of 2 cells with the learned potential PET-MAD, 64 runs (167 atoms): 2,553 to 7,236 s each on 4 vCPUs (AMD EPYC, Intel Xeon).", "r²SCAN relaxation, 128 runs (167 atoms): 514 to 8,829 s each on 16 vCPUs (AMD EPYC, Intel Xeon).", "HSE06 single point, 4 runs (167 atoms): 463 to 1,348 s each on 16 vCPUs (AMD EPYC, Intel Xeon)."]}